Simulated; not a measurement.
{"formula": "Y3Ir2PtIn3", "space_group": "P-62m", "property": "optical response and colour of a metal", "method": {"name": "r²SCAN", "program": "dft", "known_error": "In our tests on 21 metals, its reflectance near 633 nm missed the measured one by 4 percentage points in the median, but by 19 to 28 in copper, TiN and AuAl₂, and in an earlier test by 38 in VN."}, "notes": ["The spectrum is that of independent particles, without local fields or spin–orbit coupling. The free electrons' damping isn't calculated, but taken as 0.1 eV. The transitions between bands are smeared by 0.1 eV, and their lifetimes, which would smooth peaks and dips, are left out.", "A reflectance is a flat surface's at normal incidence, and the colour is that of its mirror reflection in daylight. They and ε are means over polarisations. The film is free-standing and has that mean ε, and the sunlight is AM1.5G. The sphere is far smaller than the wavelength, and a value for a range is a mean over photon energy. The dip is the lowest clear local minimum from 390 to 750 nm, and its place is only rough.", "The lowest plasmon is taken as the first energy at which ε₁ rises through zero with an ε₂ under 2, or under 5 if that zero is sharp. The strongest peak of energy loss can lie far higher. Over 8 eV ε₁ often grazes zero, so the plasmon can be many eV wide, and another zero could have counted. Its energy hasn't been tested against measurement."], "structure": {"cell": {"a": 7.508, "c": 3.936}, "sites": [["Y", "3f", 0.4089, 0, 0], ["Ir", "2d", "1/3", "2/3", 0.5], ["Pt", "1a", 0, 0, 0], ["In", "3g", 0.7412, 0, 0.5]], "relaxed_in": "r²SCAN", "starting_structure": "a calculated one from the Open Quantum Materials Database"}, "values": {"unscreened_plasma_energy_of_free_electrons_eV": 3.73, "least_unscreened_plasma_energy_over_polarisations_eV": 2.92, "polarisation_of_plasmon_and_onset": "along c", "lowest_plasmon_eV": 13.85, "interband_onset_eV": null, "reflectance_percent": {"450 nm": 53, "550 nm": 45, "633 nm": 45, "650 nm": 49}, "permittivity_at_633_nm": {"ε1": -0.1, "ε2": 11}, "dip_in_reflectance": {"wavelength_nm": 590, "reflectance_percent": 40}, "interband_ε2": {"0.5 eV": 53, "0.75 eV": 48, "1 eV": 34, "1.25 eV": 29, "1.5 eV": 22, "2 eV": 11, "3 eV": 15, "5 eV": 7.3}, "plasmonic_quality_−ε1/ε2_at_633_nm": 0.01, "colour_CIELAB": {"L*": 73, "a*": -2, "b*": -7, "C*": 8}, "sunlight_absorbed_by_an_opaque_piece_percent": 42, "daylight_through_a_10_nm_film_percent": 30, "width_of_hyperbolic_range_eV": 0.0, "absorption_of_a_small_sphere_in_water_um2_per_um3": {"400 to 700 nm": 16, "700 to 1350 nm": 5.9}, "mean_interband_ε2_from_800_to_2500_nm": 36}, "ground_state": {"method": "r²SCAN", "program": "dft", "energy_above_hull_meV_per_atom": 6, "magnetic_order": "none"}, "notes_on_the_results": {"notes": ["The free electrons' plasma energy is 3.73 eV (2.9 across c and 5.0 along c). The plasmon is given for light polarised along c, where the crystal conducts best. That polarisation's ε₁ first rises through zero at 1.87 eV, but with an ε₂ of 13 that is too damped to count as a plasmon. The lowest zero that is sharp, or has little loss, is the plasmon at 13.85 eV.", "Up to 8 eV, the mean ε₂ of the transitions between bands has a local peak of 19 at 2.4 eV. For light polarised along c, the ε₂ of the transitions between bands is already over 1 at 0.3 eV, the lowest energy that is looked at, so no onset is given. A clear window, in which it stays under 1 just above the plasmon, is looked for only where the plasmon lies under 5 eV.", "At 633 nm, by axis, ε is −1.1 + 10i across c and 1.9 + 13i along c.", "Between 0.5 and 5 eV, a small sphere of it in water absorbs with its most prominent peak at 1.92 eV, where its cross-section for each volume is 18 μm² per μm³ and ε is −2.6 + 10i for the polarisation that absorbs most. By 5 eV that cross-section has risen further, to 71. The sphere's plasmon needs ε₁ near −3.5 and a small ε₂.", "From 2.43 eV to 2.69 eV, ε₁ is negative for one polarisation and positive for another, and that is the widest of several such stretches. But to count as hyperbolic it has to be larger in size than ε₂ in both, and no such range is 0.05 eV wide. Within that stretch it comes nearest at 2.65 eV, where ε is 0.71 + 19i across c and −0.57 + 16i along c."]}, "run_times": {"this_property": ["r²SCAN single point with independent-particle optics (9 atoms, 396 k-points, 85 empty bands, k·p interpolation between the k-points): 49 min on 4 vCPUs (AMD EPYC)."]}}